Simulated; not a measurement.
{"formula": "Tl3VS4", "space_group": "I-43m", "property": "relaxed structure and ground state", "method": {"name": "r²SCAN+rVV10", "program": "dft", "spin_orbit_shift_from": {"band gap": "r²SCAN+rVV10+SOC", "formation energy": "r²SCAN+rVV10+SOC"}, "in_general": "The crystal is relaxed with density functional theory in a plane-wave PAW code, using r²SCAN+rVV10, with spin. That is r²SCAN, a meta-GGA functional, with the nonlocal rVV10 term for dispersion forces. DFT starts from a learned potential's guess (PET-MAD or PET-OMat) where that lies near the starting structure, and from the starting structure too where the guess goes far. A few collinear magnetic orders are tried wherever a moment survives, and the relaxation keeps the starting symmetry unless such an order lowers it. All this is at 0 K, for perfectly ordered crystals, without zero-point energy, spin–orbit coupling or a Hubbard U."}, "structure": {"cell": {"a": 7.503}, "sites": [["Tl", "6b", 0, 0.5, 0.5], ["V", "2a", 0, 0, 0], ["S", "8c", 0.1657, 0.1657, 0.1657]], "relaxed_in": "r²SCAN+rVV10", "starting_structure": "a measured one from the Crystallography Open Database", "before_relaxation": {"space_group": "I-43m", "cell": {"a": 7.504}, "sites": [["Tl", "6b", 0, 0.5, 0.5], ["V", "2a", 0, 0, 0], ["S", "8c", 0.167, 0.167, 0.167]]}}, "values": {"volume_Å3_per_atom": 26.4, "density_g_per_cm3": 6.23, "formation_energy_eV_per_atom": -0.722, "cohesive_energy_eV_per_atom": 3.76, "band_gap_eV": 2.11, "least_direct_gap_eV": 2.11, "formation_energy_with_spin_orbit_eV_per_atom": -0.667, "band_gap_with_spin_orbit_eV": 2.09, "magnetic_order": "none"}, "measured": ["Measured at an unlisted temperature: a = 7.504 Å (Comptes Rendus Hebdomadaires des Seances de l'Academie des Sciences, Serie C, Sciences Chimiques 287, 47, 1978; COD 1530958). The relaxed volume is the same. In the measured cell, the relaxed fractional coordinates put every atom within 0.02 Å of its measured place."], "notes_on_the_results": {"notes": ["Relaxed Tl₃VS₄: space group I-43m, 8 atoms in the primitive cell, 26.40 Å³ per atom, 6.23 g/cm³", "Neighbours: Tl has 4 S at 3.06 Å, 4 Tl at 3.75 Å and 2 V at 3.75 Å. V has 4 S at 2.15 Å [VS₄ tetrahedron]. S has 1 V at 2.15 Å and 3 Tl at 3.06 Å.", "Formation energy: −0.722 eV per atom, from hcp Tl (space group P6_3/mmc), bcc V (space group Im-3m) and orthorhombic S₈ (space group Fddd).", "Magnetism: no moments survive from a start with parallel spins.", "Band gap (r²SCAN+rVV10): 2.11 eV, direct, at N.", "Band gap in r²SCAN+rVV10, with spin–orbit coupling: 2.09 eV, against 2.11 eV without it. With it the gap is direct, or nearly so.", "In r²SCAN+rVV10 the coupling raises the formation energy by 0.055 eV per atom, to −0.667."]}, "run_times": {"this_calculation": ["r²SCAN+rVV10 single point, 2 runs (8 atoms): 4 s (3×3×3 k-mesh) and 10 s (4×4×4 k-mesh, spin-polarised) on 4 vCPUs (AMD EPYC).", "r²SCAN+rVV10 relaxation, 2 runs (8 atoms): 8 s (4×4×4 k-mesh, 5 steps) and 9 s (6×6×6 k-mesh, 3 steps) on 4 vCPUs (AMD EPYC).", "r²SCAN+rVV10 single point with band energies, 2 runs (8 atoms, 4×4×4 k-mesh): 6 s (bands at 16 k-points) and 8 s (bands at 32 k-points) on 4 vCPUs (AMD EPYC).", "r²SCAN+rVV10+SOC single point with band energies (8 atoms, 3×3×3 k-mesh, bands at 7 k-points): 8 s on 4 vCPUs (AMD EPYC).", "Together these used 3.5 vCPU-minutes."]}}